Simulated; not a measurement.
{"guest": "P", "face": "NiAl(110)", "about": "P in place of Ni, from the face inwards. That bears on whether it gathers at the face of a growing film of NiAl, or is buried in it. The face was cut from the crystal with a = 2.88 Å, with Al and Ni outermost.", "method": "Plane-wave PAW DFT in VASP 6.6.1, with its usual datasets at 450 eV. rev-vdW-DF2 made the structures, from the proposals of the learned potential PET-MAD. RPBE, BEEF-vdW and r²SCAN+rVV10 are single points on those, with all lengths scaled to each one's own lattice. The face is an ideal one, in a small cell with no other defect, and energies are electronic unless they say otherwise. The slab is Al36Ni36, 10.3 Å thick with its lowest 24 atoms held, in a cell of 0.70 nm² by 23.7 Å. Its k-mesh is 3×3 for structures and 4×4 shifted for energies, which are extrapolated from a Gaussian smearing of 0.2 eV, and have a dipole correction. The slab's runs have no spin, and each state was tested for a magnet from one start in rev-vdW-DF2. Against rev-vdW-DF2's, lengths are +1.3% in RPBE, +0.7% in BEEF-vdW, -0.7% in r²SCAN+rVV10. The guest is counted from PH3 less 3/2 H2, in the gas, and the atom that it replaces from ferromagnetic solid Ni, which needn't be in equilibrium with this compound.", "search": "One Ni atom was replaced in each of 3 of its planes. At each site, PET-MAD relaxed 32 starts up to 1.5 Å off the site, and DFT the lowest one or two that stayed within 2.4 Å of it and left the other atoms on theirs. Any structure in which whole planes of the film had slid was set aside, even if lower, since these values are for the unfaulted film. The guest may be lower between the atoms, on top of the face, or where a neighbour has filled the site, none of which is sought here, and nor is any barrier.", "known_errors": ["Our check against measurements, mostly quoted ones, had only lone atoms in pure metals, with no halogen and only two on a lattice site. It added the interstitials' zero-point energies. For the deepest H's energy against the enthalpy of solution in the bulk, in 14 cases (H), rev-vdW-DF2 was off by a mean 0.11 eV (24% of their mean size), and by 21% in the changes between them, which met our mark. The first figure is 42% in RPBE, 52% in BEEF-vdW and 23% in r²SCAN+rVV10. For the face's state against the deepest, beside the enthalpy of segregation, in 15 cases (C, S, Si and H), rev-vdW-DF2 was off by a mean 0.29 eV (23% of their mean size), and by 56% in the changes between them, which missed our mark. The first figure is 25% in RPBE, 25% in BEEF-vdW and 30% in r²SCAN+rVV10. Those on a lattice site were off by 0.70 eV (50%) and 0.75 eV (79%), against measurements that we had marked beforehand as weak.", "In random samples, the differences between a case's states and tops moved by a mean 0.01 eV (1% of their mean size) and at most 0.10 eV, in 174 cases, with two more k-points each way in rev-vdW-DF2. Lone atoms' formation energies then moved by a mean 0.01 eV (1% of their mean size) and at most 0.14 eV, in 171 cases. The Bader charges' grid wasn't tested.", "Our DFT code, a second code with its own datasets, differed on the energies between states and tops by a mean 0.02 eV (1% of their mean size) and at most 0.14 eV, in 122 cases, and in r²SCAN+rVV10 by a mean 0.02 eV (1% of their mean size) and at most 0.15 eV, in 122 cases. It didn't repeat the formation energies.", "On lattice sites, a larger slab moved those differences in rev-vdW-DF2 by a mean 0.11 eV (13% of their mean size) and at most 0.53 eV, in 18 cases, and the formation energies by a mean 0.09 eV (5% of their mean size) and at most 0.59 eV, in 20 cases.", "Between the atoms, a larger slab moved those differences in rev-vdW-DF2 by a mean 0.08 eV (4% of their mean size) and at most 0.37 eV, in 9 cases, and the formation energies by a mean 0.05 eV (4% of their mean size) and at most 0.20 eV, in 9 cases.", "With three times the starts, on the same potential, 1 of 119 states and 1 of 15 tops were new or over 0.05 eV lower."], "sites": [{"site_under_the_outermost_atoms_Å": 0.2, "the_guest_lies": "beside or over the vacancy, rather than in it", "formation_energy_eV": {"rev-vdW-DF2": 0.07, "RPBE": 0.54, "BEEF-vdW": 0.31, "r²SCAN+rVV10": 0.18, "range": "0.47 eV, 171% of their mean size", "signs": "agree"}, "energy_over_that_at_4.2_Å_eV": {"rev-vdW-DF2": -1.82, "RPBE": -1.76, "BEEF-vdW": -1.76, "r²SCAN+rVV10": -2.05, "range": "0.29 eV, 16% of their mean size", "signs": "agree"}, "in_rev-vdW-DF2": {"move_off_the_site_Å": 1.27, "height_over_the_clean_face's_outermost_atoms_Å": 0.78, "nearest_neighbours_Å": {"Ni": [2.31], "Al": [2.39, 2.41]}, "bader_charge_e": -1.35, "largest_move_of_a_film_atom_Å": 0.14, "it_and_its_neighbours_Å": "P 0.00 0.00 0.78; Ni -0.70 2.02 -0.10; Al -2.25 -0.08 -0.03; Al 1.81 1.37 -0.04"}}, {"site_under_the_outermost_atoms_Å": 2.1, "the_guest_lies": "in the site", "formation_energy_eV": {"rev-vdW-DF2": 1.23, "RPBE": 1.74, "BEEF-vdW": 1.51, "r²SCAN+rVV10": 1.55, "range": "0.51 eV, 34% of their mean size", "signs": "agree"}, "energy_over_that_at_4.2_Å_eV": {"rev-vdW-DF2": -0.66, "RPBE": -0.56, "BEEF-vdW": -0.56, "r²SCAN+rVV10": -0.69, "range": "0.13 eV, 21% of their mean size", "signs": "agree"}, "in_rev-vdW-DF2": {"move_off_the_site_Å": 0.58, "height_over_the_clean_face's_outermost_atoms_Å": -1.64, "nearest_neighbours_Å": {"Ni": [2.4, 2.4, 2.51], "Al": [2.51, 2.52, 2.54, 2.61, 2.66, 2.69, 2.75]}, "bader_charge_e": -1.47, "largest_move_of_a_film_atom_Å": 0.55, "it_and_its_neighbours_Å": "P 0.00 0.00 -1.64; Ni -1.86 -0.45 -0.20; Ni 1.73 0.81 -0.19; Ni 0.83 -2.33 -2.07; Al -1.60 -1.87 -2.15; Al 2.44 -0.42 -2.16; Al 0.45 -1.28 0.51; Al -0.62 1.74 0.21; Al 1.31 2.26 -2.12; Al -2.47 0.95 -2.12; Al 0.38 -1.06 -4.16"}}, {"site_under_the_outermost_atoms_Å": 4.2, "the_guest_lies": "in the site", "formation_energy_eV": {"rev-vdW-DF2": 1.89, "RPBE": 2.3, "BEEF-vdW": 2.07, "r²SCAN+rVV10": 2.24, "range": "0.41 eV, 19% of their mean size", "signs": "agree"}, "in_rev-vdW-DF2": {"move_off_the_site_Å": 0.16, "height_over_the_clean_face's_outermost_atoms_Å": -4.0, "nearest_neighbours_Å": {"Al": [2.54, 2.54, 2.55, 2.55, 2.58, 2.58, 2.64, 2.64], "Ni": [2.72, 2.72, 2.89, 2.89, 3.05, 3.05]}, "bader_charge_e": -1.75, "largest_move_of_a_film_atom_Å": 0.19, "it_and_its_neighbours_Å": "P 0.00 0.00 -4.00; Al -0.51 1.43 -1.96; Al 0.51 -1.44 -1.96; Al 1.45 2.09 -4.16; Al -1.45 -2.09 -4.16; Al -2.47 0.70 -4.16; Al 2.47 -0.71 -4.16; Al -0.48 1.36 -6.21; Al 0.48 -1.36 -6.21; Ni 1.88 0.66 -2.15; Ni -1.88 -0.67 -2.15; Ni -0.97 2.72 -4.11; Ni 0.97 -2.72 -4.11; Ni 1.96 0.69 -6.23; Ni -1.96 -0.70 -6.24"}}], "run_times": ["rev-vdW-DF2 single points on a crystal at several volumes in VASP, 2 runs (1 to 2 atoms): 356 to 381 s each on 16 vCPUs (AMD EPYC).", "RPBE single points on a crystal at several volumes in VASP, 2 runs (1 to 2 atoms): 28 to 41 s each on 16 vCPUs (AMD EPYC).", "BEEF-vdW single points on a crystal at several volumes in VASP, 2 runs (1 to 2 atoms): 380 to 385 s each on 16 vCPUs (AMD EPYC).", "r²SCAN+rVV10 single points on a crystal at several volumes in VASP, 2 runs (1 to 2 atoms): 86 to 106 s each on 16 vCPUs (AMD EPYC).", "a search with the learned potential PET-MAD, 4 runs (72 atoms): 53 to 105 s each on 16 vCPUs (AMD EPYC).", "rev-vdW-DF2 relaxation of a slab in VASP, with the learned potential PET-MAD choosing the steps, 5 runs (72 atoms): 704 to 1,260 s each on 16 vCPUs (AMD EPYC).", "rev-vdW-DF2 single point on a slab in VASP, with Bader's charges by critic2, 4 runs (72 atoms): 453 to 829 s each on 16 vCPUs (AMD EPYC, Intel Xeon).", "RPBE, BEEF-vdW and r²SCAN+rVV10 single points on a slab in VASP, 4 runs (72 atoms): 2,386 to 2,986 s each on 16 vCPUs (AMD EPYC, Intel Xeon).", "rev-vdW-DF2 test for spin in VASP, 4 runs (72 atoms): 1,234 to 2,244 s each on 16 vCPUs (AMD EPYC).", "rev-vdW-DF2 relaxation of a molecule, and its single points in four functionals, in VASP, 2 runs (2 to 4 atoms): 132 to 197 s each on 16 vCPUs (AMD EPYC)."]}